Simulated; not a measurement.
{"material": "amorphous Al₇₃Ge₂₇ oxide", "nominal_atomic_percent": {"Al": 27.7, "Ge": 10.25, "O": 62.05}, "how_its_cells_were_made": "The learned potential PET-MAD-S 1.6 cooled 6 melts of about 101 atoms (starting temperature 3200 to 3800 K) at 71 to 84 K/ps, with its pressure corrected to DFT's, to 45% of their starting temperature, and then to 300 K in a few ps. VASP, in r²SCAN+rVV10 without spin, then relaxed each glass's atoms and volume at 0 K. Springs kept the hot anions from pairing. So fast a quench leaves more disorder than a real glass has, and the composition may really crystallise or unmix.", "cell": "Number 4 of 6. One cell's values scatter about the glass's.", "atoms_in_the_cell": {"Al": 28, "Ge": 10, "O": 62}, "structure": {"method": "A learned potential's quench, last relaxed in r²SCAN+rVV10 by our DFT code.", "cubic_cell_side_angstrom": 10.375, "positions_angstrom": {"Al": [[10.23, 6.46, 0.1], [6.89, 4.99, 4.4], [9.87, 6.04, 7.78], [4.04, 4.86, 0.81], [3.75, 4.07, 3.84], [6.38, 0.37, 6.73], [5.72, 9.06, 9.21], [2.54, 2.34, 5.67], [6.29, 6.22, 1.48], [7.27, 6.31, 8.87], [9.28, 1.71, 7.86], [7.93, 7.86, 5.91], [5.01, 6.65, 5.29], [3.6, 7.91, 0.65], [6.07, 8.78, 3.49], [4.0, 1.4, 8.14], [1.31, 4.42, 1.56], [4.17, 6.94, 7.84], [0.06, 9.5, 1.44], [1.97, 3.38, 9.1], [1.88, 1.28, 0.52], [2.15, 6.03, 9.22], [7.92, 8.41, 0.89], [8.27, 2.56, 5.2], [8.22, 9.73, 8.28], [8.82, 9.93, 3.49], [9.12, 3.87, 10.16], [6.5, 2.92, 1.44]], "Ge": [[5.87, 4.13, 7.28], [0.12, 7.37, 4.18], [4.82, 0.48, 1.27], [3.42, 9.63, 6.18], [1.73, 4.86, 6.54], [0.96, 9.14, 8.64], [5.45, 1.38, 4.24], [2.88, 8.28, 3.59], [0.34, 1.84, 3.32], [9.0, 4.62, 2.62]], "O": [[1.4, 1.64, 4.6], [4.26, 7.99, 6.38], [9.12, 1.28, 3.89], [3.27, 1.09, 1.58], [0.47, 7.38, 8.82], [2.59, 6.14, 7.42], [9.04, 5.49, 9.29], [4.72, 9.32, 0.31], [6.69, 4.65, 8.7], [0.29, 3.54, 2.84], [5.07, 10.31, 5.47], [0.15, 5.48, 6.25], [9.71, 2.55, 9.26], [7.37, 5.51, 2.71], [9.93, 4.94, 1.05], [9.7, 7.98, 0.74], [7.38, 6.75, 0.2], [8.41, 3.94, 4.14], [9.92, 6.1, 3.19], [5.72, 7.4, 8.64], [9.5, 2.43, 6.37], [2.2, 9.11, 7.47], [2.47, 4.23, 5.05], [5.41, 0.01, 2.93], [7.56, 9.11, 4.36], [6.92, 3.94, 5.9], [7.41, 9.24, 9.73], [6.06, 2.61, 3.1], [4.52, 6.54, 1.19], [5.03, 2.64, 7.51], [1.87, 7.01, 4.25], [3.31, 4.6, 9.61], [6.61, 8.01, 2.05], [1.43, 3.05, 0.43], [4.03, 2.42, 4.56], [4.6, 7.81, 3.88], [5.92, 1.54, 0.5], [2.75, 1.68, 9.3], [2.59, 9.62, 4.63], [5.13, 10.36, 8.14], [9.92, 10.13, 8.13], [3.23, 7.47, 9.36], [0.91, 4.85, 8.72], [3.03, 4.34, 2.23], [3.08, 0.96, 6.69], [7.26, 9.17, 6.93], [8.3, 6.92, 7.49], [5.69, 4.42, 1.03], [9.66, 7.94, 5.56], [2.08, 3.23, 7.24], [7.66, 1.01, 7.91], [1.59, 6.08, 0.6], [6.8, 6.72, 5.14], [6.89, 1.41, 5.33], [8.2, 3.35, 1.25], [2.59, 8.57, 1.92], [1.18, 9.88, 10.28], [4.93, 5.59, 6.81], [8.61, 9.9, 1.73], [5.05, 5.18, 4.19], [10.37, 8.95, 3.24], [0.65, 0.84, 1.87]]}}, "density": {"method": "The volume that VASP's r²SCAN+rVV10 gave after the learned potential's quench.", "known_error": "It was 4% from the measured density (root mean square) in 45 oxide glasses and dense films.", "g_per_cm3": 3.68}, "thermal_conductivity": {"method": "Calculated by the harmonic theory of Allen and Feldman, in r²SCAN+rVV10 without spin, by our plane-wave PAW DFT code. That relaxed the cell's atoms again at its volume, to 0.003 eV/Å, and found its force constants by perturbation theory, at 500 eV and Γ. They were interpolated to 4×4×4 wavevectors, with the long-ranged forces of the Born charges. A mode's diffusivity sums its couplings to the others by the heat flux, and we gave that sum's delta function a Gaussian's standard deviation of 1.4 meV, which is four spacings of the lower half of the modes. The modes have Bose–Einstein statistics, and the structure is frozen at every temperature. Anharmonicity, the long free paths of sound waves, any electrons' heat and a film's interfaces are left out.", "known_error": "It usually reads low, and it failed its check on films. For about 55 bulk oxide glasses at room temperature, it gave a median 0.8 of the measured value, and 0.65 to 1.1 for eight in ten. About a quarter of those were measured as diffusivities, which we multiplied by our own heat capacities. For 19 oxide and nitride films the median was 0.8 too, but that range was 0.5 to 1.6, and it predicted the changes between one laboratory's films no better than assuming none. In–Zn and In–Ga–Zn oxides read 0.45 to 0.75, and no oxide of Hf or Zr could be checked. Other temperatures are nearly unchecked, and the cold values can be much lower still, as Si₃N₄'s was at 100 K.", "at_300_k_w_per_m_k": 1.24, "along_x_y_and_z_at_300_k_w_per_m_k": [1.29, 1.23, 1.2], "by_temperature_w_per_m_k": {"100 K": 0.516, "150 K": 0.784, "200 K": 0.985, "250 K": 1.13, "300 K": 1.24, "400 K": 1.38, "500 K": 1.46, "600 K": 1.51}}, "dielectric_response": {"method": "Perturbation theory in r²SCAN+rVV10 by our DFT code, on a shifted 2×2×2 mesh, with the ions' part from the harmonic modes at Γ. One soft mode can dominate that part in a cell.", "known_error": "These weren't themselves checked against measurements. In 356 oxide cells both constants were a median 2% above those of a method in VASP, whose static constant erred by about 25% against measured oxides. That one was 1.6 to 1.8 times too high for five of nine films with much La or Zr, and only 0.4 to 0.6 of the four highest measured constants, those of Nb₂O₅, SrTa₂O₆, LaLuO₃ and a bismuth borate.", "electronic_dielectric_constant": 2.95, "static_dielectric_constant": 8.94, "mean_born_charges_e": {"Al": 2.83, "Ge": 3.47, "O": -1.84}}, "run_times": ["r²SCAN+rVV10 relaxation, perturbation theory with a field and Allen–Feldman sums in our DFT code (100 atoms): 359 s on 16 vCPUs (AMD EPYC)."]}